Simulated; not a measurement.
{"material": "amorphous SiO₂/largely crystalline HfO₂ with an oxide layer of Tl, at 3.6×10¹⁴ cations/cm²", "family": "thinner and thicker dipole layers between amorphous silica and largely crystalline hafnia", "design": {"dopant": "Tl", "codopant": null, "share": 50, "cations": 4}, "added_cations_1e14_per_cm2": {"Tl": 3.63}, "method": "Learned potentials made this structure. NEP89 quenched the two films, and PET-MAD relaxed them, and then, with every mass set to 25 u, melted the middle of the stack at 5000 K, held it at 3200 K for 4.5 ps, cooled it to 1400 K in 9 ps and then to 100 K, and relaxed it. r²SCAN at 500 eV (PAW, Γ point, dipole correction) then relaxed it for up to 12 steps, towards 0.12 eV/Å. Atoms tagged 0 stayed where the potentials put them, and those tagged 2 moved as one body. The undoped stacks' and crystalline oxides' values were calculated beforehand in the DFT code, with the same PAW files. A threshold shift is the vacuum step of a blank, which is the same stack with a layer of HfO₂, less this stack's. The blank's layer has as many cations as this one. What HSE06 adds to the blank is taken from a blank with eight. No cell was tested for whether bonds still join the silica to the hafnia.", "check_against_measurements": "At this dose the method failed its check. With La, Al and Y, mean shifts from the blank were 0.165 V off, where predicting no shift gives 0.166, though the three came out in the measured order. From the stack with no layer, which wasn't the check's zero, they were 0.05 V off. The measured values were interpolated or scaled from other doses, and the other elements and quantities are unchecked at this one. No measured shift was compared for Tl.", "limits": "There is no silicon channel, gate metal or fixed charge, and the layer was put at the interface by hand. The potentials have no explicit long-range electrostatics. PET-MAD's energies favour large dipoles more than r²SCAN's do, so it probably exaggerates differences between layers. The slab's free faces can set its gap. The melt's height is fixed by an assumed volume for each oxide, which the added thickness mostly repeats.", "note": "This is one small glass. Its step scatters from glass to glass by 0.6 to 1.2 V, depending on the layer, so only the mean of many is a prediction. A state's shares are as the DFT code divides it among the atoms, and another division would give other shares.", "zero_of_the_shifts": "The blank only adds HfO₂ to HfO₂, which should shift nothing, yet its vacuum step lies 0.21 ± 0.05 V from that of the stack with no layer, for an unknown cause. So the zero of these shifts is unsure by about that much, and those from the blank were mostly more negative than the measured ones.", "threshold_shift_of_all_cells_V": {"mean": -0.675, "standard_error": 0.078, "cells": 127, "mean_from_the_stack_with_no_layer": -0.463}, "r2SCAN": {"vacuum_step_hafnia_less_silica_eV": -2.125, "slab_gap_eV": 2.811, "highest_filled_state_shares": {"O": 0.66, "Si": 0.04, "Hf": 0.0, "Tl": 0.29}, "lowest_empty_state_shares": {"O": 0.42, "Si": 0.0, "Hf": 0.57, "Tl": 0.01}, "threshold_shift_V": 0.256, "largest_force_left_eV_per_angstrom": 0.842, "dopants": {"Tl": {"effective_coordination_number": 2.96, "oxygen_bond_angstrom": 2.594, "share_of_its_oxygens_on_Si": 0.7, "share_of_its_oxygens_on_Hf": 0.3}}, "Si_O_Si_bridges": 44, "oxygens_on_one_Si": 8, "O_O_bonds": 0}, "structure_from_the_learned_potentials": {"cell_angstrom": [10.5, 10.5, 28.0], "elements": "O O O O Si O O Si Si Si O O Si O O O O Si Si O O O O O Si Si O Si O O O O O Si Si Si O Si Si Si Si O O O O O O Si O O O O O O O O O O Si Si Si O O Si O O Si O O O Si O O O Hf O O Hf O O O Hf O O Hf O Hf Hf O O O O Hf Hf Hf O O O Hf Hf O O O O O O O Hf Hf Hf Hf O O Hf Hf O O O O Hf O O Hf Hf O Hf O Hf O O O Hf O O O O O O Hf O O O O O Tl O Tl Tl Tl O", "tags": "010010111110011101101110100110101000000001110010011010100001000001101110212112121222212221121112211222222211111112221111121121121212121222221211111111", "positions_angstrom": [[6.782, 2.084, 7.568], [9.3, 8.455, 10.879], [2.41, 1.189, 8.366], [6.141, 0.869, 5.329], [1.001, 6.309, 11.923], [6.708, 7.78, 6.597], [4.664, 7.785, 12.004], [0.173, 1.206, 11.548], [9.843, 5.07, 9.795], [6.183, 8.329, 12.113], [2.563, 3.425, 13.955], [4.824, 8.987, 5.45], [7.979, 6.825, 7.015], [5.217, 2.343, 12.068], [4.662, 5.818, 10.299], [0.366, 6.128, 10.483], [10.348, 5.186, 8.25], [2.485, 0.466, 9.778], [8.281, 7.515, 9.986], [9.706, 1.882, 7.971], [1.545, 1.336, 10.744], [8.973, 9.025, 13.629], [8.415, 5.899, 10.17], [5.014, 4.557, 7.766], [4.842, 2.098, 10.543], [10.426, 5.354, 6.635], [1.465, 5.712, 6.183], [0.936, 3.591, 13.618], [2.111, 9.416, 9.445], [2.702, 5.34, 8.461], [9.666, 3.691, 10.52], [10.083, 3.88, 6.078], [0.298, 2.325, 12.763], [9.359, 0.531, 8.805], [7.016, 2.098, 5.956], [4.957, 0.007, 6.057], [5.346, 5.989, 5.507], [6.513, 0.741, 8.425], [1.21, 9.049, 8.089], [5.143, 7.518, 6.117], [9.977, 2.309, 6.424], [6.859, 7.943, 10.651], [0.227, 10.253, 12.286], [0.772, 4.972, 12.793], [9.336, 6.486, 6.14], [7.905, 10.429, 8.444], [3.923, 0.708, 10.444], [2.366, 6.455, 7.334], [0.948, 1.643, 6.09], [6.149, 9.887, 12.435], [6.185, 1.411, 9.853], [7.331, 5.355, 7.204], [0.445, 7.606, 12.708], [8.602, 1.874, 5.616], [4.139, 3.362, 9.774], [1.222, 7.476, 7.879], [6.362, 3.542, 5.555], [3.753, 7.246, 6.98], [2.174, 0.802, 6.77], [4.065, 6.324, 11.748], [5.979, 4.816, 6.485], [10.334, 9.829, 8.364], [5.356, 10.391, 7.654], [4.13, 4.898, 9.082], [1.809, 9.721, 6.741], [2.52, 6.576, 11.58], [3.615, 4.674, 14.384], [3.577, 0.885, 5.949], [9.495, 0.941, 10.397], [4.237, 5.317, 13.015], [9.95, 8.833, 12.352], [8.545, 7.534, 8.335], [7.639, 5.499, 20.845], [0.357, 4.436, 17.796], [2.387, 6.618, 21.142], [2.307, 7.194, 18.799], [7.963, 4.327, 17.114], [9.389, 1.366, 21.143], [9.179, 9.394, 18.879], [7.637, 8.025, 20.653], [6.046, 9.28, 18.861], [4.137, 4.034, 22.242], [4.129, 2.778, 20.658], [5.888, 7.99, 22.604], [2.387, 1.369, 21.143], [7.027, 6.988, 16.674], [5.889, 6.616, 21.136], [4.137, 9.283, 22.24], [2.39, 5.184, 22.671], [5.722, 3.918, 18.34], [0.472, 6.688, 16.865], [0.634, 8.024, 20.655], [7.612, 8.018, 18.472], [9.37, 0.233, 17.401], [4.139, 2.543, 18.474], [5.891, 5.182, 22.665], [0.636, 2.775, 20.66], [4.354, 9.255, 17.031], [5.91, 0.095, 17.354], [5.888, 1.367, 21.141], [9.388, 2.739, 22.613], [2.385, 7.991, 22.611], [5.888, 10.431, 22.668], [2.389, 10.433, 22.669], [4.137, 0.252, 20.849], [7.637, 2.775, 20.657], [2.735, 3.853, 17.956], [9.678, 5.068, 16.226], [7.518, 2.828, 18.475], [0.832, 2.65, 18.461], [4.365, 7.944, 18.499], [0.026, 3.819, 14.957], [7.729, 9.414, 16.604], [0.637, 9.28, 22.24], [7.638, 9.279, 22.238], [9.388, 10.429, 22.67], [6.747, 7.484, 13.413], [0.373, 9.401, 17.044], [5.986, 6.731, 19.01], [5.9, 5.325, 16.905], [9.258, 6.82, 18.951], [7.638, 0.25, 20.851], [2.202, 5.649, 17.197], [7.911, 7.94, 14.902], [9.387, 7.988, 22.608], [0.33, 8.012, 18.439], [0.332, 1.559, 16.931], [7.639, 4.033, 22.238], [5.946, 1.465, 19.027], [9.387, 5.182, 22.667], [9.372, 1.803, 18.98], [0.638, 4.031, 22.244], [4.174, 6.329, 17.278], [5.887, 2.742, 22.609], [2.438, 1.505, 19.042], [0.638, 0.248, 20.85], [0.64, 5.497, 20.851], [2.386, 2.742, 22.615], [9.39, 6.616, 21.138], [4.129, 8.027, 20.655], [7.604, 1.406, 17.084], [4.137, 5.501, 20.85], [2.575, 5.577, 15.27], [8.991, 6.357, 14.926], [7.454, 1.269, 12.44], [4.931, 4.467, 15.368], [4.024, 0.441, 13.091], [8.137, 4.396, 12.302], [2.29, 0.092, 15.876], [4.526, 1.463, 16.884]]}, "structure_after_r2SCAN": {"cell_angstrom": [10.5, 10.5, 28.0], "elements": "O O O O Si O O Si Si Si O O Si O O O O Si Si O O O O O Si Si O Si O O O O O Si Si Si O Si Si Si Si O O O O O O Si O O O O O O O O O O Si Si Si O O Si O O Si O O O Si O O O Hf O O Hf O O O Hf O O Hf O Hf Hf O O O O Hf Hf Hf O O O Hf Hf O O O O O O O Hf Hf Hf Hf O O Hf Hf O O O O Hf O O Hf Hf O Hf O Hf O O O Hf O O O O O O Hf O O O O O Tl O Tl Tl Tl O", "tags": "010010111110011101101110100110101000000001110010011010100001000001101110212112121222212221121112211222222211111112221111121121121212121222221211111111", "positions_angstrom": [[6.782, 2.084, 7.568], [9.17, 8.254, 11.026], [2.41, 1.189, 8.366], [6.141, 0.869, 5.329], [1.025, 6.121, 11.864], [6.708, 7.78, 6.597], [4.621, 7.717, 11.991], [0.068, 0.953, 11.55], [9.792, 5.038, 9.754], [6.188, 8.166, 11.932], [2.62, 3.003, 13.238], [4.824, 8.987, 5.45], [7.979, 6.825, 7.015], [5.145, 2.225, 12.135], [4.744, 5.939, 10.134], [0.309, 6.088, 10.464], [10.348, 5.186, 8.25], [2.496, 0.406, 9.753], [8.206, 7.455, 9.945], [9.706, 1.882, 7.971], [1.482, 1.021, 10.821], [9.054, 8.434, 13.841], [8.343, 5.84, 10.107], [5.014, 4.557, 7.766], [4.849, 2.074, 10.574], [10.426, 5.354, 6.635], [1.465, 5.712, 6.183], [0.993, 3.33, 13.326], [2.176, 9.356, 9.397], [2.702, 5.34, 8.461], [9.634, 3.623, 10.389], [10.083, 3.88, 6.078], [0.096, 2.156, 12.635], [9.359, 0.531, 8.805], [7.016, 2.098, 5.956], [4.957, 0.007, 6.057], [5.346, 5.989, 5.507], [6.513, 0.741, 8.425], [1.21, 9.049, 8.089], [5.143, 7.518, 6.117], [9.977, 2.309, 6.424], [6.745, 8.008, 10.393], [-0.024, 10.076, 12.427], [0.748, 4.762, 12.655], [9.336, 6.486, 6.14], [7.905, 10.429, 8.444], [3.912, 0.705, 10.416], [2.366, 6.455, 7.334], [0.948, 1.643, 6.09], [6.307, 9.579, 12.615], [6.174, 1.423, 9.851], [7.331, 5.355, 7.204], [0.57, 7.454, 12.674], [8.602, 1.874, 5.616], [4.172, 3.407, 9.868], [1.222, 7.476, 7.879], [6.362, 3.542, 5.555], [3.753, 7.246, 6.98], [2.174, 0.802, 6.77], [4.128, 6.236, 11.61], [5.979, 4.816, 6.485], [10.334, 9.829, 8.364], [5.356, 10.391, 7.654], [4.13, 4.898, 9.082], [1.809, 9.721, 6.741], [2.559, 6.317, 11.54], [3.764, 4.107, 13.744], [3.577, 0.885, 5.949], [9.414, 0.835, 10.416], [4.488, 5.042, 12.645], [9.908, 8.562, 12.448], [8.545, 7.534, 8.335], [7.44, 4.157, 20.068], [0.098, 3.315, 17.336], [2.188, 5.276, 20.364], [2.117, 5.911, 18.093], [7.777, 3.044, 16.54], [9.19, 0.024, 20.366], [8.995, 8.143, 18.045], [7.438, 6.683, 19.876], [5.772, 7.979, 18.155], [3.938, 2.692, 21.464], [3.93, 1.435, 19.881], [5.689, 6.648, 21.827], [2.188, 0.027, 20.366], [7.154, 5.635, 16.027], [5.69, 5.274, 20.359], [3.938, 7.941, 21.462], [2.191, 3.842, 21.894], [5.504, 2.545, 17.616], [0.348, 5.705, 16.191], [0.435, 6.682, 19.878], [7.434, 6.832, 17.767], [9.239, -0.969, 16.495], [3.871, 1.234, 17.641], [5.692, 3.84, 21.888], [0.436, 1.433, 19.883], [4.215, 7.815, 16.211], [5.661, -1.235, 16.6], [5.69, 0.025, 20.364], [9.189, 1.397, 21.836], [2.186, 6.649, 21.834], [5.688, 9.089, 21.891], [2.19, 9.091, 21.892], [3.938, -1.09, 20.072], [7.438, 1.432, 19.88], [2.469, 2.494, 16.958], [9.376, 4.26, 15.96], [7.305, 1.45, 17.712], [0.615, 1.438, 17.604], [4.14, 6.604, 17.761], [0.49, 3.412, 14.881], [7.431, 8.124, 16.006], [0.438, 7.938, 21.463], [7.439, 7.937, 21.461], [9.19, 9.087, 21.892], [6.876, 6.94, 12.786], [0.482, 8.421, 16.578], [5.851, 5.418, 18.232], [5.817, 4.097, 16.401], [9.082, 5.532, 18.095], [7.439, -1.092, 20.074], [1.967, 4.404, 16.364], [7.896, 6.876, 14.374], [9.188, 6.646, 21.83], [0.2, 6.889, 17.78], [-0.004, 0.503, 16.018], [7.44, 2.691, 21.461], [5.703, 0.117, 18.251], [9.188, 3.84, 21.89], [9.178, 0.438, 18.172], [0.439, 2.689, 21.467], [3.978, 4.851, 16.818], [5.688, 1.4, 21.832], [2.188, 0.237, 18.268], [0.439, -1.094, 20.073], [0.441, 4.155, 20.074], [2.188, 1.399, 21.838], [9.191, 5.274, 20.361], [3.93, 6.685, 19.878], [7.354, 0.116, 16.258], [3.938, 4.159, 20.073], [2.757, 5.044, 14.635], [8.934, 5.255, 14.276], [7.332, 1.104, 13.208], [4.958, 3.512, 14.711], [3.917, 0.298, 13.054], [7.709, 3.967, 11.778], [2.15, -1.851, 14.686], [4.266, 0.106, 16.1]]}, "run_times": ["melt and quench of 2 cells with the learned potential PET-MAD, 64 runs (150 atoms): 1,851 to 4,333 s each on 4 vCPUs (AMD EPYC, Intel Xeon).", "r²SCAN relaxation, 127 runs (150 atoms): 107 to 1,980 s each on 16 vCPUs (AMD EPYC, Intel Xeon).", "HSE06 single point, 4 runs (150 atoms): 478 to 861 s each on 16 vCPUs (AMD EPYC, Intel Xeon)."]}